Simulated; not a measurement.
{"formula": "Pu(HSO4)2(SO4)", "space_group": "P-1", "property": "orbital make-up of the electronic states", "method": {"name": "r²SCAN+U (U = 1 eV on Pu), with Löwdin's projections of the states", "program": "dft", "known_error": "We haven't tested it with a U on an f shell, and without a U another choice of orbitals often changes a share by 10 to 60% of itself, and typically moves a centre by 0.1 eV, or by 0.3 for an early metal's d and 0.7 for a metal's p."}, "notes": ["The DFT code projects the states on free atoms' orbitals, made orthogonal by Löwdin's method, and our own script averages over energy, so counts and shares are approximate.", "A shell's centre is the mean energy of the middle 80% of its filled states, over all its element's atoms, and its marks are the means around their 10% and 90% points. Its count includes its share of the bonds, so a formally empty shell has one too.", "Energies are from the valence-band top, and states are counted down to −12 eV. A shell may have gaps between its marks, so its centre is a mean and needn't be a level. Weight in a distant band can pull a mark far out, and the centre too.", "The U lowers the filled states of the shell that it acts on and raises the empty ones, so these figures depend on its size.", "In reality the 5f states of Pu are much changed by spin–orbit coupling and by correlation, which are left out, so their figures are only a rough guide.", "The shares of the highest filled and the lowest empty state are means over any states that are degenerate with them. Those within 0.3 eV can differ, since a flatter band nearby can outweigh that state.", "The rest of the states lies in shells that aren't named, such as most elements' outer s, or in no orbital, as between the atoms. Most metals' empty p shells aren't projected on, so their neighbours' counts and shares take in part of that weight.", "The d shell of Pu is wide enough to take in part of the neighbours' states, so its weight in the filled states can be too high.", "The remaining notes are on the crystal's structure and ground state.", "r²SCAN+U can choose the wrong magnetic order, or give one to a crystal that really has none."], "caution": "Some of these results are doubtful; see the notes after them.", "values": {"filled_shells": {"Pu 6d": {"electrons_per_atom": 1.4, "centre_eV": -5.29, "lower_mark_eV": -9.0, "upper_mark_eV": -1.7}, "Pu 5f": {"electrons_per_atom": 4.6, "centre_eV": -2.0, "lower_mark_eV": -3.8, "upper_mark_eV": -0.9}, "H 1s": {"electrons_per_atom": 0.4, "centre_eV": -8.43, "lower_mark_eV": -10.3, "upper_mark_eV": -4.1}, "S 3p": {"electrons_per_atom": 1.2, "centre_eV": -6.42, "lower_mark_eV": -8.3, "upper_mark_eV": -3.5}, "O 2p": {"electrons_per_atom": 4.8, "centre_eV": -3.12, "lower_mark_eV": -7.4, "upper_mark_eV": -0.5}}, "shares_within_0.3_eV_of_the_valence_band_top_percent": {"O 2p": 96, "Pu 5f": 2, "the rest": 1}, "shares_within_0.3_eV_of_the_conduction_band_bottom_percent": {"Pu 5f": 88, "O 2p": 9, "the rest": 3}, "shares_of_the_highest_filled_state_percent": {"O 2p": 97, "Pu 5f": 1, "the rest": 1}, "shares_of_the_lowest_empty_state_percent": {"Pu 5f": 92, "O 2p": 5, "S 3p": 1, "the rest": 2}, "other_spins_edge_below_the_valence_band_top_eV": 0.04, "other_spins_edge_above_the_conduction_band_bottom_eV": 1.05, "top_and_bottom_have_opposite_spins": false}, "structure": {"cell": {"a": 5.678, "b": 8.93, "c": 9.388, "alpha": 64.59, "beta": 87.9, "gamma": 89.4}, "sites": [["Pu", "2i", 0.2429, 0.3231, 0.3266], ["H", "2i", 0.1299, 0.7653, 0.0936], ["H", "2i", 0.4407, 0.1687, 0.7799], ["S", "2i", 0.2499, 0.3964, 0.6898], ["S", "2i", 0.2579, 0.6915, 0.9195], ["S", "2i", 0.2619, 0.8789, 0.4055], ["O", "2i", 0.0117, 0.429, 0.7364], ["O", "2i", 0.0685, 0.7161, 0.8105], ["O", "2i", 0.0613, 0.7664, 0.4881], ["O", "2i", 0.1992, 0.0456, 0.3895], ["O", "2i", 0.2192, 0.8165, 0.9924], ["O", "2i", 0.2746, 0.433, 0.5233], ["O", "2i", 0.258, 0.5248, 0.0441], ["O", "2i", 0.2751, 0.2091, 0.792], ["O", "2i", 0.3091, 0.8782, 0.2523], ["O", "2i", 0.43, 0.4819, 0.7356], ["O", "2i", 0.4821, 0.7466, 0.8318], ["O", "2i", 0.4728, 0.8218, 0.5026]], "relaxed_in": "r²SCAN+U (U = 1 eV on Pu)", "starting_structure": "a guess, made by putting other elements into another crystal's structure, and relaxing or resizing it with learned potentials"}, "ground_state": {"method": "r²SCAN+U", "program": "dft", "energy_above_hull_meV_per_atom": 0, "magnetic_order": "ferromagnetic", "kind_of_order_is_decided_in_this_method": false}, "notes_on_the_results": {"notes": ["What a shell has below the lowest energy that is counted, as in the 2s bands of N, O and F, is left out, so its count can be short. That limit may run through a band here, so the marks and centres of H 1s may depend on it.", "The remaining notes are on the crystal's structure and ground state.", "The ground state's moments on plutonium are the spins alone, without the orbital moments that spin–orbit coupling brings. The real moments on plutonium, and their order, may be quite different, or they may vanish.", "The magnetic order is undecided, since the lowest states are too close to rank with confidence.", "The electrons with a U may settle in several states, and this is the lowest that a search found in this cell."]}, "run_times": {"this_property": ["r²SCAN+U single point with density of states (36 atoms, 45 k-points, 490-point k-mesh for the density of states, spin-polarised): 6.7 min on 16 vCPUs (Intel Xeon)."]}}